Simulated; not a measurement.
{"material": "anatase TiO₂ with 1 Mg for Ti and 2 F for O in 8 formula units, in the lowest arrangement found, stress-free", "wanted": "its permittivity, soft modes and gap, as a capacitor's dielectric", "series": ["anatase TiO₂ with 1 Mg for Ti in 8 formula units, made neutral, in the lowest arrangement found, stress-free: what makes it neutral changes", "anatase TiO₂ with n times 1 Mg for Ti and 2 F for O, in the lowest arrangement found, stress-free: the share changes", "anatase TiO₂ with 1 M for Ti and 2 F for O in 8 formula units, in the lowest arrangement found, stress-free: M changes"], "method": "Plane-wave PAW DFT in VASP 6.6.1 (a patched build, r10), at 0 K and without spin, in a neutral periodic cell, Ti₇MgO₁₄F₂. It has a cutoff of 600 eV, mostly the GW potentials, a correction for Pulay stress, and 8 k-points, moved a quarter of a step off Γ. The learned potential PET-MAD relaxed all 30 distinct arrangements of the added and missing atoms. It then searched for distortions from 204 shaken starts, and PBEsol relaxed its lowest 6 minima and went on from the lowest. The arrangements had two searches, of which the second and longer favoured symmetric ones, and replaced the first only if PBEsol put it 3 meV per formula unit lower. Each functional relaxed the atoms and the lattice itself, and went on downhill wherever a vibration at Γ was unstable, alone or with a strain, whose stiffness was taken from the learned potential. So only distortions with this cell's period were tried. Force constants are by central differences: along all 69 directions in PBEsol, and along the soft and polar ones (16 in r²SCAN+rVV10 and 16 in the LDA) in the others, with PBEsol's between the rest. Optical permittivities and Born charges are by perturbation theory, which VASP doesn't have for meta-GGAs. So each permittivity that is labelled r²SCAN+rVV10 has that functional's structure and forces, but PBEsol's optical part and Born charges on that structure. For fields of 1 MV/cm, the atoms are relaxed at fixed strain under the field's forces on their zero-field Born charges, with the symmetry that the field leaves. Gaps are on a finer mesh through Γ. A hybrid's is for the r²SCAN+rVV10 structure, as PBEsol's gap there plus the hybrid's change from it on a coarse mesh. The dielectric-dependent hybrid is PBE0 with its share of exact exchange set to 1 over PBEsol's mean optical permittivity there.", "definitions": "Permittivities are relative and at fixed strain, for one domain with classical ions at 0 K, and have no part from moving walls, hopping defects or carriers. a, b and c are the conventional axes of the ideal anatase structure, as this cell deforms them. Where it shears them, values along a, b and c are along the three perpendicular directions that lie nearest to them. A mean is a third of the trace. A numerical range is for every force constant being 0.1 eV/Å² stiffer or softer, and a permittivity is given as over a value where a direction that carries a dipole is too flat to resolve. The permittivity between two fields is the change in electric displacement over the change in field, each applied to the relaxed cell. An axis's soft mode is the lowest transverse vibration that gives at least a tenth of the ions' permittivity along it, or else the one that gives most. Where several give about a tenth, a slight change in the forces can change which that is. A negative frequency is an imaginary one. A polar distortion is one that allows a polarisation which the ions on their ideal sites wouldn't, and may be only a dopant's off-centring. Shifts are from the nearest ideal sites, less the anions' mean shift. Their polarisation has no part from the electrons, and includes that of the atoms that move around a dopant or vacancy, which isn't ferroelectricity. Space groups hold within 0.012 Å, and coordinations are Hoppe's effective ones. A cell's framework is the bonds of the cations on Ti's sites, up to 1.3 times each one's mean length. The cell counts as its phase while it keeps most of the ideal framework's bonds, gains few others, and keeps roughly its shape, so it may be tilted, distorted, or rebuilt around a dopant.", "known_errors": ["Against measurements, where the first method is judged by marks that were set beforehand. In these checks alone, a cell with any polar distortion counts as having a 1/ε of 0, since none of the measured crystals is ferroelectric.", "1/ε of rutile, anatase, SnO₂ and GeO₂ at room temperature, in r²SCAN+rVV10, PBEsol and the LDA: 7 values are off by a mean 27%, 31% and 21%, or with signs −23%, −31% and −19% (mark 20%). That misses.", "1/ε of rutile, titanates and BaZrO₃ under 50 K, in r²SCAN+rVV10, PBEsol and the LDA: 6 values are off by a mean 32%, 49% and 31%, or with signs −27%, −49% and −2.7% (mark 20%). That misses.", "1/ε between undoped oxides or their axes, in r²SCAN+rVV10, PBEsol and the LDA: 20 changes are off by 23%, 24% and 26% of their mean size (mark 50%); the sign is right in 20, 20 and 20 of 20 (mark 80%). That passes. Scored again afterwards, with each polar cell's own permittivity: 20 changes are off by 24%, 26% and 26% of their mean size; the sign is right in 20, 19 and 20 of 20.", "1/ε with doping or alloying, in rutile, perovskites and MgO, where Al in rutile has only a sign, in r²SCAN+rVV10, PBEsol and the LDA: 7 changes are off by 132%, 122% and 136% of their mean size (mark 50%); the sign is right in 8, 5 and 7 of 10 (mark 80%). That misses. Scored again afterwards, with each polar cell's own permittivity: 7 changes are off by 62%, 72% and 63% of their mean size; the sign is right in 8, 6 and 7 of 10.", "SrTiO₃'s permittivity between ±1 MV/cm at room temperature, from a fit that is probably extrapolated, and which of two directions in rutile a field lowers more, in r²SCAN+rVV10, PBEsol and the LDA: 1 value is off by 39%, 54% and 17%, or with signs 39%, 54% and 17% (mark 30%); the sign is right in 1, 1 and 1 of 1 (mark 100%). That misses.", "Undoped oxides' soft modes at room temperature, in r²SCAN+rVV10, PBEsol and the LDA: 11 values are off by a mean 17%, 27% and 15%, or with signs −14%, −27% and −9% (mark 15%). That misses.", "Undoped oxides' lattice constants at room temperature, in r²SCAN+rVV10, PBEsol and the LDA: 12 values are off by a mean 0.2%, 0.3% and 1.2%, or with signs −0.2%, −0.3% and −1.2% (mark 0.5%). That passes.", "Undoped oxides' optical permittivity, which for the first method is PBEsol's on its structure, in r²SCAN+rVV10, PBEsol and the LDA: 7 values are off by a mean 15%, 16% and 15%, or with signs 15%, 16% and 15% (mark 10%). That misses.", "Undoped oxides' gaps, mostly optical ones, in HSE06, the dielectric-dependent hybrid, r²SCAN+rVV10, PBEsol and the LDA: 18 values are off by a mean 8%, 6%, 29%, 42% and 40%, or with signs −2.6%, 3.0%, −29%, −42% and −40% (mark 10%); 11 changes are off by 38%, 20%, 38%, 48% and 43% of their mean size (mark 50%); the sign is right in 10, 11, 10, 9 and 10 of 11 (mark 80%). That passes.", "A ferroelectric cell's permittivity is that of one frozen domain. So a dopant or strain that makes it more polar can lower it here, and yet raise it at room temperature, by bringing the Curie point nearer. No such permittivity has a check against measurements.", "A finer k-mesh moved a soft mode's force constant by up to 0.1 eV/Å² in rutile, anatase and SrTiO₃, which is about 3% of a permittivity of 100, and 30% of one of 1,000. Equivalent axes can differ by as much. Four cases were repeated whole on finer meshes, which moved their gaps by under 1%.", "In the first 63 repeats in Quantum ESPRESSO, with other potentials, PBEsol's 1/ε differed by a median 3%. Soft crystals differed more: KTaO₃'s permittivity was about 330 here and 2,500 there, and BaO's 109 and 75.", "A doped cell is one arrangement, and not an average over them. So the arrangement, and the cell's shape, can decide the sign of a change, and of a trend with the share.", "The learned potential slightly favours polar forms. Of the first 135 cells that were searched again from another seed, two ended lower, by 1 and 4 meV per formula unit. "], "static_permittivity_along_a_b_c": {"r²SCAN+rVV10": [54.0, 41.7, 20.7], "PBEsol": [61.9, 46.5, 21.8], "LDA": [48.5, 38.2, 20.4]}, "mean_static_permittivity": {"r²SCAN+rVV10": 38.8, "PBEsol": 43.4, "LDA": 35.7}, "optical_permittivity_along_a_b_c": {"PBEsol on the r²SCAN+rVV10 structure": [6.05, 5.44, 5.37], "PBEsol": [6.03, 5.42, 5.36], "LDA": [6.08, 5.48, 5.39]}, "along a (the most polarisable axis in PBEsol)": {"static_permittivity's_numerical_range": {"r²SCAN+rVV10": [52.8, 55.3], "PBEsol": [60.3, 63.7], "LDA": [47.6, 49.5]}, "permittivity_between_fields_of_±1_MV_per_cm": {"r²SCAN+rVV10": 53.4, "PBEsol": 60.2, "LDA": 48.1}, "polarisation_gained_in_each_field_uC_per_cm2": {"r²SCAN+rVV10": [4.69, 4.59], "PBEsol": [5.37, 5.12], "LDA": [4.21, 4.13]}, "energy_stored_in_each_field_J_per_cm3": {"r²SCAN+rVV10": [2.34, 2.26], "PBEsol": [2.65, 2.48], "LDA": [2.1, 2.04]}}, "soft_mode_along_a_b_c_per_cm": {"r²SCAN+rVV10": [148, 259, 307], "PBEsol": [125, 165, 295], "LDA": [152, 257, 302]}, "its_share_of_the_ions'_permittivity": {"r²SCAN+rVV10": [0.23, 0.42, 0.2], "PBEsol": [0.13, 0.21, 0.2], "LDA": [0.19, 0.45, 0.12]}, "the_cell's_lowest_and_highest_optical_vibration_per_cm": {"PBEsol": [60, 864]}, "gap_eV": {"r²SCAN+rVV10": 2.43, "PBEsol": 2.03, "LDA": 1.99, "HSE06": 3.58, "dielectric-dependent hybrid": 3.66}, "dielectric-dependent_hybrid's_share_of_exact_exchange": 0.178, "space_group": {"r²SCAN+rVV10": "Cm, whose arrangement is itself polar", "PBEsol": "Cm, whose arrangement is itself polar", "LDA": "Cm, whose arrangement is itself polar"}, "a_b_c_A": {"r²SCAN+rVV10": [3.769, 3.841, 9.507], "PBEsol": [3.766, 3.842, 9.542], "LDA": [3.738, 3.806, 9.438]}, "angles_deg": {"r²SCAN+rVV10": [90.0, 90.0, 90.0], "PBEsol": [90.0, 90.1, 90.0], "LDA": [90.0, 90.0, 90.0]}, "volume_per_formula_unit_A3": {"r²SCAN+rVV10": 34.4, "PBEsol": 34.51, "LDA": 33.56}, "mean_polar_shift_of_Ti_along_a_b_c_A": {"r²SCAN+rVV10": [-0.019, 0.0, -0.054], "PBEsol": [-0.019, 0.0, -0.054], "LDA": [-0.017, 0.0, -0.048]}, "polarisation_of_the_ions'_shifts_by_formal_charges_uC_per_cm2": {"r²SCAN+rVV10": 8.9, "PBEsol": 9.0, "LDA": 8.3}, "what_explains_them_in_r²SCAN+rVV10": {"by_element": {"Ti": {"mean_bond_A": 1.934, "shortest_bond_A": 1.787, "coordination": 5.7, "largest_shift_A": 0.16, "mean_PBEsol_born_charge_along_a_b_c_e": [6.25, 5.67, 5.32]}, "Mg": {"mean_bond_A": 2.005, "shortest_bond_A": 1.92, "coordination": 5.8, "largest_shift_A": 0.02, "mean_PBEsol_born_charge_along_a_b_c_e": [2.3, 2.57, 2.47]}, "O": {"largest_shift_A": 0.12, "mean_PBEsol_born_charge_along_a_b_c_e": [-3.09, -2.74, -2.64]}, "F": {"largest_shift_A": 0.07, "mean_PBEsol_born_charge_along_a_b_c_e": [-1.41, -1.92, -1.34]}}, "framework's_bonds": {"ideal": 48, "lost": 0, "new": 0}, "valence_edge": {"over_the_mean_potential_at_the_oxygen_cores_eV": 122.41, "elements'_shares": {"O": 0.97}}, "conduction_edge": {"over_the_mean_potential_at_the_oxygen_cores_eV": 124.84, "elements'_shares": {"Ti": 0.98}}}, "changes": {"from": "anatase TiO₂, stress-free", "1000 over the mean static permittivity": {"r²SCAN+rVV10": 4.8, "PBEsol": 3.7, "LDA": 5.6, "methods_agree_on_the_sign": "yes"}, "the permittivity between fields of ±1 MV/cm along the most polarisable axis": {"r²SCAN+rVV10": -3.9, "PBEsol": -2.4, "LDA": -5.0, "methods_agree_on_the_sign": "yes"}, "the gap, in eV": {"r²SCAN+rVV10": -0.12, "PBEsol": -0.11, "LDA": -0.12, "HSE06": -0.11, "dielectric-dependent hybrid": 0.16, "methods_agree_on_the_sign": "no"}}, "r²SCAN+rVV10_structure": {"cell_A": [[3.769, 3.841, -0.001], [3.769, -3.841, -0.001], [0.002, 0.0, -9.507]], "fractional_positions": {"Ti": "0.9965 0.5066 0.5002; 0.5066 0.9965 0.5002; 0.2540 0.2540 0.2652; 0.9833 0.9833 0.0036; 0.2387 0.7665 0.7537; 0.7665 0.2387 0.7537; 0.7420 0.7420 0.2508", "Mg": "0.5005 0.5005 0.0006", "O": "0.9981 0.5017 0.2938; 0.0029 0.4997 0.7099; 0.9972 0.9972 0.7774; 0.5017 0.9981 0.2938; 0.2461 0.2461 0.4605; 0.4997 0.0029 0.7099; 0.0063 0.0063 0.2045; 0.2571 0.7459 0.5401; 0.2419 0.7586 0.9492; 0.7459 0.2571 0.5401; 0.7522 0.7522 0.0457; 0.7573 0.7573 0.4615; 0.7586 0.2419 0.9492; 0.4954 0.4954 0.2186", "F": "0.2496 0.2496 0.0353; 0.5020 0.5020 0.7829"}}, "run_times": ["a search with the learned potential PET-MAD (24 atoms): 133 s on 16 vCPUs (AMD EPYC).", "a search with the learned potential PET-MAD (24 atoms): 153 s on 32 vCPUs (Intel Xeon).", "PBEsol relaxation in VASP, 7 runs (24 atoms): 126 to 536 s each on 16 vCPUs (AMD EPYC, Intel Xeon).", "PBEsol forces on displaced atoms in VASP, 4 runs (24 atoms): 830 to 1,347 s each on 16 vCPUs (AMD EPYC, Intel Xeon).", "r²SCAN+rVV10 relaxation in VASP (24 atoms): 1,199 s on 16 vCPUs (AMD EPYC).", "PBEsol permittivity and Born charges by perturbation theory in VASP, 2 runs (24 atoms): 513 to 599 s each on 16 vCPUs (AMD EPYC).", "r²SCAN+rVV10 forces on displaced atoms in VASP, 4 runs (24 atoms): 486 to 1,701 s each on 16 vCPUs (AMD EPYC, Intel Xeon).", "r²SCAN+rVV10 relaxation under constant forces in VASP, 2 runs (24 atoms): 851 to 893 s each on 16 vCPUs (AMD EPYC).", "r²SCAN+rVV10 levels on a fine mesh in VASP (24 atoms): 454 s on 16 vCPUs (AMD EPYC).", "PBEsol relaxation under constant forces in VASP, 2 runs (24 atoms): 155 to 173 s each on 16 vCPUs (AMD EPYC, Intel Xeon).", "PBEsol levels on a fine mesh in VASP, 2 runs (24 atoms): 277 to 346 s each on 16 vCPUs (AMD EPYC).", "LDA relaxation in VASP (24 atoms): 169 s on 16 vCPUs (AMD EPYC).", "LDA forces on displaced atoms in VASP, 2 runs (24 atoms): 111 to 835 s each on 16 vCPUs (AMD EPYC).", "LDA permittivity and Born charges by perturbation theory in VASP (24 atoms): 599 s on 16 vCPUs (Intel Xeon).", "LDA relaxation under constant forces in VASP, 2 runs (24 atoms): 135 to 144 s each on 16 vCPUs (AMD EPYC).", "LDA levels on a fine mesh in VASP (24 atoms): 225 s on 16 vCPUs (AMD EPYC).", "HSE06 single point in VASP (24 atoms): 605 s on 32 vCPUs (AMD EPYC).", "dielectric-dependent hybrid single point in VASP (24 atoms): 609 s on 32 vCPUs (AMD EPYC)."]}